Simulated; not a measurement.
{"formula": "Sc3Cu2Au", "space_group": "P-3m1", "property": "optical response and colour of a metal", "method": {"name": "r²SCAN", "program": "dft", "known_error": "In our tests on 21 metals, its reflectance near 633 nm missed the measured one by 4 percentage points in the median, but by 19 to 28 in copper, TiN and AuAl₂, and in an earlier test by 38 in VN."}, "notes": ["The spectrum is that of independent particles, without local fields or spin–orbit coupling. The free electrons' damping isn't calculated, but taken as 0.1 eV. The transitions between bands are smeared by 0.1 eV, and their lifetimes, which would smooth peaks and dips, are left out.", "A reflectance is a flat surface's at normal incidence, and the colour is that of its mirror reflection in daylight. They and ε are means over polarisations. The film is free-standing and has that mean ε, and the sunlight is AM1.5G. The sphere is far smaller than the wavelength, and a value for a range is a mean over photon energy. The dip is the lowest clear local minimum from 390 to 750 nm, and its place is only rough.", "r²SCAN puts the filled d bands of Cu too high, so any transitions from them begin too low, in a true metal by some tenths of an eV.", "The lowest plasmon is taken as the first energy at which ε₁ rises through zero with an ε₂ under 2, or under 5 if that zero is sharp. The strongest peak of energy loss can lie far higher. Over 8 eV ε₁ often grazes zero, so the plasmon can be many eV wide, and another zero could have counted. Its energy hasn't been tested against measurement."], "structure": {"cell": {"a": 4.652, "c": 11.415}, "sites": [["Sc", "2c", 0, 0, 0.2436], ["Sc", "2d", "1/3", "2/3", 0.0786], ["Sc", "2d", "1/3", "2/3", 0.5841], ["Cu", "1a", 0, 0, 0], ["Cu", "1b", 0, 0, 0.5], ["Cu", "2d", "1/3", "2/3", 0.8379], ["Au", "2d", "1/3", "2/3", 0.3321]], "relaxed_in": "r²SCAN", "starting_structure": "a calculated one from the Alexandria database"}, "values": {"unscreened_plasma_energy_of_free_electrons_eV": 4.38, "least_unscreened_plasma_energy_over_polarisations_eV": 4.28, "polarisation_of_plasmon_and_onset": "none, as they are those of the mean ε", "lowest_plasmon_eV": 12.65, "interband_onset_eV": null, "reflectance_percent": {"450 nm": 29, "550 nm": 31, "633 nm": 49, "650 nm": 51}, "permittivity_at_633_nm": {"ε1": -3.2, "ε2": 6.2}, "dip_in_reflectance": {"wavelength_nm": 480, "reflectance_percent": 26}, "interband_ε2": {"0.5 eV": 88, "0.75 eV": 26, "1 eV": 12, "1.25 eV": 7.1, "1.5 eV": 7.1, "2 eV": 5.7, "3 eV": 8.0, "5 eV": 8.8}, "plasmonic_quality_−ε1/ε2_at_633_nm": 0.53, "colour_CIELAB": {"L*": 65, "a*": 15, "b*": 8, "C*": 17}, "sunlight_absorbed_by_an_opaque_piece_percent": 41, "daylight_through_a_10_nm_film_percent": 58, "width_of_hyperbolic_range_eV": 0.0, "absorption_of_a_small_sphere_in_water_um2_per_um3": {"400 to 700 nm": 26, "700 to 1350 nm": 9.1}, "mean_interband_ε2_from_800_to_2500_nm": 21}, "ground_state": {"method": "r²SCAN", "program": "dft", "energy_above_hull_meV_per_atom": 12, "magnetic_order": "none"}, "notes_on_the_results": {"notes": ["The free electrons' plasma energy is 4.38 eV (4.4 across c and 4.3 along c). The mean ε₁ first rises through zero at 2.24 eV, but with an ε₂ of 5.2 that is too damped to count as a plasmon. The lowest zero that is sharp, or has little loss, is the plasmon at 12.65 eV.", "Up to 8 eV, the mean ε₂ of the transitions between bands has local peaks of 9.6 at 3.9 eV and 9.7 at 6.0 eV. It is already over 1 at 0.3 eV, the lowest energy that is looked at, so no onset is given. A clear window, in which it stays under 1 just above the plasmon, is looked for only where the plasmon lies under 5 eV.", "Between 0.5 and 5 eV, a small sphere of it in water absorbs with its most prominent peak at 2.08 eV, where its cross-section for each volume is 37 μm² per μm³ and ε is −1.9 + 5.5i. The sphere's plasmon needs ε₁ near −3.5 and a small ε₂."]}, "run_times": {"this_property": ["r²SCAN single point with independent-particle optics (12 atoms, 400 k-points, 184 bands, k·p interpolation between the k-points): 3.5 min on 4 vCPUs (Intel Xeon)."]}}